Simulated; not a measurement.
{"formula": "ScCrO2Br2", "space_group": "Pmm2", "property": "orbital make-up of the electronic states", "method": {"name": "r²SCAN+U+rVV10 (U = 1 eV on Cr), with Löwdin's projections of the states", "program": "our DFT code", "known_error": "In our tests on eleven compounds of Cr to Ni, VASP's U, which acts on other orbitals than our DFT code's, gave the d states 1 to 9 points more of the valence edge, in one made the lowest empty state another band's, and moved the d states' centre up by up to 0.4 eV and the anion's p down by up to 0.6 in the five where those were compared, while another choice of orbitals often changes a share by 10 to 60% of itself."}, "notes": ["Our DFT code projects the states on free atoms' orbitals, made orthogonal by Löwdin's method, and our own script averages over energy, so counts and shares are approximate.", "A shell's centre is the mean energy of the middle 80% of its filled states, over all its element's atoms, and its marks are the means around their 10% and 90% points. Its count includes its share of the bonds, so a formally empty shell has one too.", "What a shell has below the lowest energy that is counted, as in the 2s bands of N, O and F, is left out, so its count can be short.", "Energies are from the valence-band top, and states are counted down to −12 eV. A shell may have gaps between its marks, so its centre is a mean and needn't be a level. Weight in a distant band can pull a mark far out, and the centre too.", "The U lowers the filled states of the shell that it acts on and raises the empty ones, so these figures depend on its size.", "The shares of the highest filled and the lowest empty state are means over any states that are degenerate with them. Those within 0.3 eV can differ, since a flatter band nearby can outweigh that state.", "The rest of the states lies in shells that aren't named, such as most elements' outer s, or in no orbital, as between the atoms. Most metals' empty p shells aren't projected on, so their neighbours' counts and shares take in part of that weight.", "The d shell of Sc is wide enough to take in part of the neighbours' states, so its weight in the filled states can be too high.", "These states are calculated without spin–orbit coupling, which would split Br 4p.", "The remaining notes are on the crystal's structure and ground state.", "In our tests on oxides, the gap in r²SCAN with a U missed measured ones by 0.5 eV on average, and was about as often too wide as too narrow.", "r²SCAN+U+rVV10 can choose the wrong magnetic order, or give one to a crystal that really has none."], "caution": "The crystal's structure or ground state is in some doubt; see the notes after the results.", "values": {"filled_shells": {"Sc 3d": {"electrons_per_atom": 1.3, "centre_eV": -3.52, "lower_mark_eV": -5.4, "upper_mark_eV": -1.4}, "Cr 3d": {"electrons_per_atom": 4.2, "centre_eV": -2.64, "lower_mark_eV": -5.1, "upper_mark_eV": -0.8}, "O 2p": {"electrons_per_atom": 5.0, "centre_eV": -3.85, "lower_mark_eV": -5.5, "upper_mark_eV": -1.7}, "Br 4p": {"electrons_per_atom": 5.3, "centre_eV": -2.12, "lower_mark_eV": -3.8, "upper_mark_eV": -0.9}}, "shares_within_0.3_eV_of_the_valence_band_top_percent": {"Br 4p": 55, "Cr 3d": 31, "O 2p": 12, "the rest": 1}, "shares_within_0.3_eV_of_the_conduction_band_bottom_percent": {"Cr 3d": 65, "Br 4p": 18, "O 2p": 7, "Sc 3d": 3, "the rest": 7}, "shares_of_the_highest_filled_state_percent": {"Br 4p": 49, "Cr 3d": 34, "O 2p": 15, "the rest": 1}, "shares_of_the_lowest_empty_state_percent": {"Cr 3d": 66, "Br 4p": 17, "Sc 3d": 6, "O 2p": 5, "the rest": 6}, "other_spins_edge_below_the_valence_band_top_eV": 0.49, "other_spins_edge_above_the_conduction_band_bottom_eV": 1.25, "top_and_bottom_have_opposite_spins": false}, "structure": {"cell": {"a": 3.42, "b": 3.917, "c": 8.402}, "sites": [["Sc", "1a", 0, 0, 0], ["Cr", "1d", 0.5, 0.5, 0.2065], ["O", "1b", 0, 0.5, 0.0674], ["O", "1c", 0.5, 0, 0.1507], ["Br", "1b", 0, 0.5, 0.4215], ["Br", "1c", 0.5, 0, 0.7613]], "relaxed_in": "r²SCAN+U+rVV10 (U = 1 eV on Cr)", "starting_structure": "a calculated one from the Open Quantum Materials Database"}, "ground_state": {"method": "r²SCAN+U+rVV10", "program": "our DFT code", "energy_above_hull_meV_per_atom": 58, "magnetic_order": "ferromagnetic", "kind_of_order_is_decided_in_this_method": false}, "notes_on_the_results": {"notes": ["The remaining notes are on the crystal's structure and ground state.", "The magnetic order is undecided, since the lowest states are too close to rank with confidence.", "The gap depends on the order: in r²SCAN+U+rVV10 and on the same k-points, another state, with opposed spins and no net moment, has a gap that is 0.07 eV wider."]}, "run_times": {"this_property": ["Our DFT code, r²SCAN+U+rVV10 single point with density of states (6 atoms, 168 k-points, 1,568-point k-mesh for the density of states, spin-polarised): 36 s on 16 vCPUs (Intel Xeon)."]}}